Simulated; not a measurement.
{"material": "amorphous Al₅₃Si₄₇ oxide", "family": "amorphous high-κ oxides", "design": {"base": "Al", "second": "Si", "second_percent": 47, "third": null, "third_percent": 0, "fourth": null, "fourth_percent": 0, "nitrogen": 0}, "nominal_atomic_percent": {"Al": 19.38, "O": 63.44, "Si": 17.18}, "method": "One cell of this glass, which learned potentials quenched from the melt and DFT then relaxed. One cell's values scatter about the glass's. Springs kept the hot anions from pairing. So fast a quench leaves more disorder than a real glass has, and the composition may really crystallise or unmix. VASP then calculated the cells in r²SCAN+rVV10 at one k-point, without spin. A cell counts as relaxed if no force is over 0.15 eV/Å. A learned potential proposes how the ions follow a strain or a field, and directions in which it slides are pinned. That can leave one cell's modulus a fifth too high. The moduli are Voigt's averages, an upper bound. Neighbours are counted within 1.32 times the cation's usual distance to its three nearest anions, and their means are over the cations. The mean bond length averages each kind of bond's median. The formation energy is from the elements' crystals and molecules, whose runs had their own cutoff and k-meshes, with no correction. The electrons' responses are plain r²SCAN's. The spectrum is of independent electrons on a finer mesh, with the empty bands raised by HSE06's shift. Tauc's line is fitted where α is 30,000 to 200,000 per cm, and no gap is given where it ends well below the cells' lowest transitions. The index is at 633 nm, from ε∞ in a finite field, with that spectrum's dispersion.", "check_against_measurements": {"summary": "Against measurements on dense films and bulk glasses of oxides and oxynitrides, this method's mean error, and its root-mean-square error in a change, were: density 1% low and 5% (45 cases); Young's modulus 18% low and 21% (29 cases); index 1% high and 3% (34 cases); dielectric constant κ 3% low and 37% (76 cases); Tauc gap 13% low and 23% (31 cases, and 1 with no value). Over amorphous materials of all sorts, they were 1% high and 2% for 50 bond lengths, and 1% high and 13% for 53 coordination numbers. No formation energy or thermal conductivity was compared.", "properties": {"density": {"bar": "met", "least_change_taken_as_resolved": "12%"}, "Young's modulus": {"bar": "missed, with an error in a change of 21% (23% among films), against a bar of 11% and 64% for predicting no change", "least_change_taken_as_resolved": "26%"}, "refractive index": {"bar": "missed, with an error in a change of 4.1% among films, against a bar of 3.5% and 19% for predicting no change", "least_change_taken_as_resolved": "7%"}, "dielectric constant κ": {"bar": "missed, with an error in a change of 37% (45% among films), against a bar of 15% and 90% for predicting no change", "least_change_taken_as_resolved": "57%"}, "Tauc gap": {"bar": "missed, with an error in a change of 23%, against a bar of 9% and 39% for predicting no change", "least_change_taken_as_resolved": "26%"}, "mean bond length": {"bar": "missed, with an error in a change of 2.7% among films, against a bar of 2% and 22% for predicting no change", "least_change_taken_as_resolved": "4%"}, "mean coordination number": {"bar": "missed, with an error in a change of 13% (15% among films), against a bar of 10% and 69% for predicting no change", "least_change_taken_as_resolved": "17%"}}}, "atoms_in_the_cell": {"Al": 20, "O": 66, "Si": 18}, "density_g_per_cm3": 2.692, "youngs_modulus_gpa": 102.384, "mean_coordination": 4.132, "mean_bond_length_angstrom": 1.71, "formation_energy_ev_per_atom": -3.061, "static_dielectric_constant": 6.024, "refractive_index": 1.575, "tauc_gap_ev": 6.152, "bulk_modulus_gpa": 69.015, "shear_modulus_gpa": 40.864, "electronic_dielectric_constant": 2.448, "hse06_gap_between_levels_at_gamma_ev": 5.776, "failures": [], "structure_from_the_learned_potential": {"cubic_cell_side_angstrom": 10.919, "positions_angstrom": {"Al": [[3.664, 8.434, 7.558], [7.215, 6.315, 9.65], [6.586, 2.982, 9.031], [4.882, 7.951, 4.522], [4.546, 0.184, 1.161], [3.877, 2.583, 8.38], [3.783, 3.547, 5.975], [6.654, 8.739, 8.167], [1.481, 1.924, 7.262], [6.544, 10.227, 3.158], [7.805, 5.866, 6.803], [0.871, 2.805, 10.022], [8.988, 4.385, 9.27], [8.096, 9.187, 5.019], [1.737, 5.97, 5.43], [4.867, 3.137, 0.55], [0.776, 9.911, 1.041], [9.382, 5.929, 1.002], [2.316, 8.765, 4.473], [0.921, 6.651, 2.466]], "O": [[6.342, 8.905, 4.39], [7.851, 9.258, 6.864], [8.735, 7.493, 1.228], [4.054, 6.901, 8.37], [5.991, 2.377, 7.5], [3.722, 1.802, 1.06], [1.519, 7.216, 4.232], [10.274, 9.005, 8.218], [8.434, 0.419, 10.65], [2.075, 6.004, 7.073], [5.82, 0.105, 10.914], [4.498, 4.784, 0.252], [9.254, 4.852, 7.501], [1.408, 2.966, 0.701], [7.228, 7.018, 8.006], [0.005, 5.693, 5.645], [6.483, 2.981, 1.144], [1.516, 8.339, 1.861], [8.287, 2.211, 2.905], [2.668, 4.475, 4.93], [10.087, 9.793, 1.603], [5.004, 2.596, 9.753], [10.83, 4.33, 9.684], [0.39, 3.24, 6.818], [8.744, 4.362, 1.414], [5.159, 6.228, 4.573], [5.15, 0.111, 2.755], [0.736, 0.533, 6.636], [3.684, 8.509, 3.227], [8.519, 6.671, 5.368], [1.938, 5.263, 2.591], [3.571, 8.367, 5.7], [10.681, 1.538, 9.687], [1.23, 10.093, 4.457], [3.17, 2.086, 6.727], [9.386, 4.191, 4.915], [7.092, 4.625, 9.154], [9.82, 9.892, 5.785], [8.871, 5.914, 10.173], [6.949, 4.442, 3.353], [0.302, 6.055, 0.729], [10.178, 6.161, 3.073], [2.034, 8.894, 7.983], [3.473, 9.777, 0.852], [3.578, 7.134, 0.862], [8.374, 2.618, 9.27], [2.154, 2.314, 8.907], [8.854, 8.61, 3.586], [2.262, 5.241, 9.629], [8.967, 0.395, 8.031], [10.142, 1.151, 4.507], [7.798, 10.903, 4.221], [5.937, 6.961, 10.545], [3.878, 4.284, 7.686], [0.908, 9.53, 10.293], [4.363, 4.25, 2.91], [2.303, 2.623, 3.104], [5.708, 6.335, 2.084], [1.473, 0.463, 1.669], [6.857, 4.554, 6.348], [5.192, 3.061, 5.144], [7.368, 9.189, 9.704], [7.454, 9.723, 1.586], [0.526, 7.079, 9.265], [7.782, 2.158, 5.544], [5.121, 9.31, 7.769]], "Si": [[0.769, 5.744, 10.092], [9.169, 1.172, 9.446], [3.091, 5.657, 8.256], [5.574, 5.295, 3.32], [8.545, 1.455, 4.293], [8.895, 8.847, 2.017], [2.125, 1.9, 1.643], [9.607, 5.806, 4.525], [3.164, 8.456, 1.645], [9.304, 9.897, 7.363], [0.124, 0.005, 5.26], [0.789, 8.671, 8.965], [2.792, 4.149, 3.276], [10.256, 4.284, 6.322], [7.217, 10.279, 10.872], [4.938, 6.263, 0.642], [7.618, 3.501, 2.162], [6.51, 3.028, 6.064]]}}, "structure_relaxed_by_dft": {"cubic_cell_side_angstrom": 10.903, "positions_angstrom": {"Al": [[3.671, 8.42, 7.534], [7.222, 6.312, 9.652], [6.574, 2.982, 9.032], [4.874, 7.911, 4.516], [4.546, 0.207, 1.18], [3.912, 2.567, 8.341], [3.772, 3.567, 5.957], [6.66, 8.731, 8.149], [1.496, 1.93, 7.242], [6.532, 10.194, 3.169], [7.792, 5.863, 6.799], [0.893, 2.804, 9.989], [8.982, 4.375, 9.259], [8.092, 9.144, 5.013], [1.728, 5.987, 5.438], [4.856, 3.137, 0.55], [0.773, 9.903, 1.038], [9.372, 5.905, 1.011], [2.315, 8.755, 4.456], [0.914, 6.65, 2.459]], "O": [[6.343, 8.852, 4.373], [7.854, 9.232, 6.852], [8.678, 7.454, 1.236], [4.061, 6.895, 8.361], [5.935, 2.383, 7.503], [3.718, 1.815, 1.087], [1.492, 7.219, 4.227], [10.273, 8.993, 8.207], [8.432, 0.428, 10.643], [2.051, 5.982, 7.084], [5.813, 0.127, 0.003], [4.482, 4.783, 0.267], [9.239, 4.852, 7.492], [1.423, 2.982, 0.686], [7.221, 7.01, 8.007], [10.9, 5.692, 5.629], [6.471, 2.974, 1.145], [1.508, 8.336, 1.858], [8.253, 2.192, 2.923], [2.656, 4.499, 4.921], [10.058, 9.758, 1.552], [4.993, 2.597, 9.749], [10.819, 4.32, 9.664], [0.395, 3.239, 6.802], [8.75, 4.326, 1.402], [5.155, 6.19, 4.604], [5.149, 0.119, 2.771], [0.734, 0.535, 6.637], [3.682, 8.471, 3.219], [8.493, 6.672, 5.358], [1.975, 5.297, 2.564], [3.559, 8.326, 5.686], [10.681, 1.538, 9.662], [1.239, 10.094, 4.433], [3.173, 2.092, 6.687], [9.356, 4.184, 4.906], [7.085, 4.621, 9.165], [9.82, 9.865, 5.772], [8.88, 5.909, 10.159], [6.96, 4.458, 3.338], [0.297, 6.045, 0.732], [10.154, 6.139, 3.054], [2.048, 8.881, 7.963], [3.467, 9.79, 0.873], [3.564, 7.15, 0.814], [8.363, 2.613, 9.237], [2.176, 2.32, 8.879], [8.874, 8.602, 3.58], [2.267, 5.229, 9.625], [8.955, 0.391, 8.015], [10.118, 1.151, 4.516], [7.778, 10.866, 4.245], [5.95, 6.954, 10.555], [3.882, 4.283, 7.668], [0.925, 9.527, 10.275], [4.362, 4.225, 2.915], [2.261, 2.642, 3.108], [5.652, 6.349, 2.112], [1.452, 0.478, 1.668], [6.847, 4.544, 6.36], [5.184, 3.074, 5.125], [7.355, 9.188, 9.692], [7.436, 9.705, 1.59], [0.533, 7.073, 9.254], [7.763, 2.146, 5.568], [5.133, 9.292, 7.717]], "Si": [[0.772, 5.735, 10.079], [9.166, 1.173, 9.428], [3.095, 5.647, 8.25], [5.564, 5.278, 3.33], [8.517, 1.437, 4.311], [8.875, 8.817, 2.005], [2.115, 1.912, 1.644], [9.579, 5.801, 4.51], [3.158, 8.45, 1.636], [9.301, 9.877, 7.347], [0.13, 0.005, 5.255], [0.803, 8.663, 8.949], [2.785, 4.162, 3.269], [10.237, 4.279, 6.312], [7.209, 10.277, 10.866], [4.921, 6.264, 0.647], [7.613, 3.485, 2.161], [6.485, 3.024, 6.064]]}}, "run_times": ["melt and quench on the learned potential PET-MAD-S 1.6 (with VASP's single points, to correct its pressure), 6 runs (96 to 104 atoms): 4,921 to 7,424 s each on 4 vCPUs (AMD EPYC).", "r²SCAN+rVV10 relaxation in VASP, 6 runs (96 to 104 atoms): 183 to 392 s each on 16 vCPUs (AMD EPYC, Intel Xeon).", "r²SCAN response to a field in VASP, 4 runs (101 to 104 atoms): 513 to 1,303 s each on 16 vCPUs (AMD EPYC, Intel Xeon).", "r²SCAN+rVV10 force constants in VASP, 4 runs (101 to 104 atoms): 355 to 579 s each on 16 vCPUs (AMD EPYC).", "r²SCAN+rVV10 elastic constants in VASP, 6 runs (96 to 104 atoms): 469 to 1,072 s each on 16 vCPUs (AMD EPYC, Intel Xeon).", "HSE06 levels in VASP, 4 runs (101 to 104 atoms): 97 to 164 s each on 16 vCPUs (AMD EPYC, Intel Xeon).", "r²SCAN optical spectrum in VASP, 4 runs (101 to 104 atoms): 340 to 608 s each on 16 vCPUs (AMD EPYC).", "r²SCAN response to a field in VASP (again, by damped steps, as the Born charges had missed their sum rule) (104 atoms): 1,266 s on 16 vCPUs (Intel Xeon)."]}